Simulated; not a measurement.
{"formula": "PtIn2", "space_group": "Fm-3m", "property": "electron–phonon coupling and superconductivity", "method": {"name": "Harmonic phonons and their coupling to the electrons by linear response in r²SCAN, without spin–orbit coupling, and then the isotropic Eliashberg equations, with an assumed μ* of 0.13, the conventional value (arXiv:cond-mat/9604124), which we take at the phonons' root mean square energy", "program": "dft", "known_error": "In our tests on 39 superconductors it gave 0.3 to 5.5 times the measured transition temperature, and typically 1.3 times, on 20 its λ was typically 1.5 times the value inferred from experiment, and a few metals that hardly superconduct, or don't, got transitions of up to 12 K."}, "notes": ["The mesh of phonons stands for a supercell 14 Å wide. The electrons' smearing of 0.4 eV, with which the phonons were calculated, can hide a weak charge-density wave. For the sums over the Fermi surface, the phonons and their coupling were interpolated onto a much denser mesh.", "Spin–orbit coupling is left out, which may matter with Pt.", "A transition temperature of zero means that none was found down to 0.1 K."], "caution": "Some of these results are doubtful; see the notes after them.", "structure": {"cell": {"a": 6.404}, "sites": [["Pt", "4a", 0, 0, 0], ["In", "8c", 0.25, 0.25, 0.25]], "relaxed_in": "r²SCAN", "starting_structure": "a measured one from the Crystallography Open Database"}, "values": {"electron_phonon_coupling_lambda": 0.34, "lambda_by_the_element_that_moves": {"Pt": 0.13, "In": 0.21}, "three_lowest_branches_share_of_lambda_percent": 49, "most_strongly_coupled_share_of_the_zone_that_gives_half_of_lambda_percent": 41, "superconducting_temperature_K": 0.0, "superconducting_temperature_at_other_mu_star_K": {"0.10": 0.14, "0.16": 0}, "superconducting_temperature_anisotropic_K": 0.0, "sommerfeld_coefficient_with_phonon_enhancement_mJ_per_K2_per_mol_of_formula_units": 3.5, "states_of_both_spins_at_fermi_level_per_eV_per_atom": 0.37, "plasma_energy_eV": 8.0, "root_mean_square_fermi_speed_1e6_m_per_s": 1.2, "coupling_weighted_logarithmic_mean_phonon_energy_meV": 10, "coupling_weighted_root_mean_square_phonon_energy_meV": 13, "lambda_times_mean_square_phonon_energy_meV2": 55, "phonon_energy_below_which_half_of_lambda_lies_meV": 12, "highest_phonon_energy_meV": 21}, "ground_state": {"method": "r²SCAN", "program": "dft", "energy_above_hull_meV_per_atom": 0, "magnetic_order": "none"}, "notes_on_the_results": {"notes": ["With an eighth of the points on the mesh for the Fermi surface, λ comes out within 1%. The full mesh's density of states is within 3% of the converged one. The phonons' own mesh wasn't refined. The phonons were calculated directly at none of the wavevectors that would double the primitive cell, so an instability there could be missed."]}, "run_times": {"this_property": ["r²SCAN single point (3 atoms, 5×5×5 k-mesh): 5 s on 4 vCPUs (AMD EPYC).", "r²SCAN relaxation, 2 runs (3 atoms, 2 steps): 7 s (8×8×8 k-mesh) and 11 s (15×15×15 k-mesh) on 4 vCPUs (AMD EPYC).", "r²SCAN DFPT electron–phonon coupling with its ground state, Boltzmann resistivity and Eliashberg equations (3 atoms, 9×9×9 k-mesh, 3×3×3 q-mesh, 26×26×26 fine k- and q-mesh): 7.8 min on 16 vCPUs (AMD EPYC).", "Together these used 2.1 vCPU-hours."]}}